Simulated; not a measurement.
{"material": "amorphous Zr₀.₆Ba₀.₄O₁.₆ on 4H-SiC", "family": "amorphous insulators on GaN and silicon carbide", "design": {"channel": "4H-SiC", "host": "Zr", "guest": "Ba", "share": 0.4, "nitrogen": 0}, "what": "one cell of amorphous Zr₀.₆Ba₀.₄O₁.₆", "formula": "Ba15Zr22O59", "method": "Quenched from the melt with the learned potential PET-MAD, which also gave the vibrations, and relaxed with its cell in r²SCAN (our DFT code). The gap with vibrations is from one snapshot, so its difference from the gap at rest is noisy. A gap is at Γ. It passes over one filled level for every 20 anions, and up to as many empty ones that are spread over fewer than ten atoms. The optical permittivity is from r²SCAN in VASP.", "check_against_measurements": {"summary": "Barriers for holes were compared with 18 photoemission values from three groups, mostly of simple oxides on GaN. A change of insulator within one group's values was 0.63 eV off, against 1.03 eV for predicting no change, but among the metal oxides alone it was hardly better than predicting no change. Barriers for electrons failed the same check (1.6 eV off, no better than no change), and oxynitrides, the interface's own dipole and the other properties are unchecked.", "properties": {"barrier for holes": {"bar": "missed, with an error in a change of 0.63 eV, where 0.5 was allowed and predicting no change gives 1.03", "least_change_taken_as_resolved": "0.65 eV"}}, "failed": {"barrier for electrons": "an error in a change of 1.63 eV, against a bar of 0.50 and 1.60 for predicting no change"}}, "known_limit": "Against 12 measured cases on GaN and SiC, ten of this method's conduction edges were within about 0.8 eV, as often high as low. MgO's was about 3 eV too low, and that of an oxide of Al and Ti 1.5 eV too high. So a change in the barrier for electrons between insulators was no better than predicting none.", "caveats": ["By our own rule, a cell is partly crystallised if its cations' strongest Bragg peak is over half a perfect crystal's. Glassy ones have 0.15 to 0.4 of it, and some lie between.", "The hybrid's gaps of these glasses can miss those of real films by about 2 eV either way. Silica's is 9.9 eV against a measured 8.9 (Afanas'ev and Stesmans, 2000), and MgO's barriers on GaN are 2.3 eV for holes and 0.1 for electrons, against a measured 1.2 and 2.8 (Supardan and colleagues, 2019)."], "quench_ps": 13.8, "partly_crystallised": false, "density_g_cm3": 4.855, "optical_permittivity_zz": 3.561, "gap_ev": {"r2scan": 4.075, "hse06": 5.002, "dielectric_dependent_pbe0": 6.008, "dielectric_dependent_pbe0_with_vibrations": 5.851}, "cations": {"Ba": {"anions_around": 6.2, "median_bond_angstrom": 2.738}, "Zr": {"anions_around": 5.5, "median_bond_angstrom": 2.096}}, "largest_force_left_ev_angstrom": 0.044, "structure_from_learned_potential": {"lattice_angstrom": [[11.955, 0.0, 0.0], [0.0, 11.955, 0.0], [0.0, 0.0, 11.955]], "sites_fractional": [["Ba", 0.2768, 0.4362, 0.0116], ["O", 0.8513, 0.9653, 0.3961], ["O", 0.6528, 0.7838, 0.8992], ["Zr", 0.5291, 0.2295, 0.8642], ["Ba", 0.1986, 0.7157, 0.7629], ["Zr", 0.8833, 0.4083, 0.0431], ["Zr", 0.3457, 0.4506, 0.3001], ["Zr", 0.4601, 0.5203, 0.7598], ["O", 0.5849, 0.9174, 0.7118], ["O", 0.7773, 0.5262, 0.9619], ["O", 0.2841, 0.0304, 0.0484], ["Zr", 0.4889, 0.7262, 0.9449], ["O", 0.7973, 0.7945, 0.5563], ["O", 0.339, 0.116, 0.3287], ["O", 0.2839, 0.7809, 0.5643], ["Zr", 0.7597, 0.4559, 0.8085], ["Zr", 0.184, 0.7236, 0.4147], ["O", 0.0516, 0.4154, 0.0705], ["Ba", 0.4892, 0.7152, 0.2864], ["Zr", 0.6679, 0.968, 0.322], ["O", 0.2755, 0.4921, 0.7236], ["O", 0.2901, 0.9167, 0.7672], ["O", 0.9751, 0.3972, 0.3317], ["O", 0.6706, 0.1182, 0.9092], ["Zr", 0.6296, 0.9536, 0.8663], ["Ba", 0.8073, 0.733, 0.7589], ["O", 0.4706, 0.3441, 0.2856], ["O", 0.9934, 0.1298, 0.5147], ["Zr", 0.793, 0.4833, 0.3055], ["Ba", 0.758, 0.017, 0.5966], ["Ba", 0.4734, 0.1291, 0.161], ["O", 0.4404, 0.7037, 0.7551], ["Zr", 0.0194, 0.9992, 0.4077], ["O", 0.9058, 0.5494, 0.1656], ["Ba", 0.1721, 0.2304, 0.4009], ["Ba", 0.0983, 0.1608, 0.0421], ["O", 0.9876, 0.1311, 0.8532], ["Ba", 0.5536, 0.2815, 0.4691], ["O", 0.2974, 0.386, 0.478], ["O", 0.1277, 0.6391, 0.2739], ["Ba", 0.8369, 0.1916, 0.2612], ["O", 0.326, 0.6023, 0.3965], ["O", 0.4381, 0.5566, 0.9242], ["O", 0.045, 0.9499, 0.9998], ["O", 0.1411, 0.6043, 0.5343], ["Zr", 0.9847, 0.9464, 0.8502], ["Zr", 0.2986, 0.5311, 0.5493], ["O", 0.6585, 0.5696, 0.2779], ["O", 0.7337, 0.8054, 0.2975], ["O", 0.3246, 0.7914, 0.9641], ["O", 0.8501, 0.19, 0.6995], ["O", 0.4627, 0.5255, 0.5872], ["Zr", 0.8595, 0.7781, 0.4097], ["O", 0.8652, 0.6105, 0.4065], ["Zr", 0.2548, 0.3118, 0.7322], ["Ba", 0.9702, 0.4595, 0.5464], ["O", 0.5338, 0.768, 0.5082], ["O", 0.5571, 0.6859, 0.0844], ["O", 0.6551, 0.0969, 0.4297], ["O", 0.2223, 0.2746, 0.8803], ["O", 0.8129, 0.957, 0.835], ["O", 0.0038, 0.7866, 0.8151], ["O", 0.4627, 0.0765, 0.8455], ["O", 0.6872, 0.0516, 0.1899], ["O", 0.0696, 0.9991, 0.6968], ["Zr", 0.0135, 0.1701, 0.6811], ["O", 0.2442, 0.1613, 0.6486], ["Ba", 0.6616, 0.5938, 0.5347], ["Ba", 0.5733, 0.4621, 0.1012], ["Ba", 0.7625, 0.7164, 0.0948], ["O", 0.0329, 0.8197, 0.4053], ["Zr", 0.0578, 0.4918, 0.2268], ["O", 0.0428, 0.0811, 0.2724], ["O", 0.277, 0.8344, 0.3174], ["O", 0.5058, 0.9105, 0.9785], ["Zr", 0.3541, 0.9697, 0.3913], ["O", 0.1858, 0.9939, 0.4675], ["O", 0.7701, 0.3755, 0.1691], ["Zr", 0.8247, 0.1955, 0.8769], ["O", 0.835, 0.5303, 0.6842], ["O", 0.4773, 0.2853, 0.0045], ["O", 0.4359, 0.3364, 0.7587], ["O", 0.5005, 0.9378, 0.3069], ["O", 0.3815, 0.539, 0.1713], ["O", 0.6224, 0.5437, 0.7592], ["Ba", 0.1748, 0.8356, 0.1231], ["O", 0.8758, 0.2283, 0.0391], ["O", 0.8873, 0.3584, 0.8726], ["Zr", 0.2348, 0.9994, 0.6319], ["O", 0.677, 0.3084, 0.8179], ["O", 0.2047, 0.3878, 0.2374], ["Zr", 0.3553, 0.9623, 0.9211], ["O", 0.3956, 0.9817, 0.5575], ["O", 0.7376, 0.3909, 0.4326], ["Zr", 0.4522, 0.8259, 0.6287], ["O", 0.0913, 0.3186, 0.6663]]}, "structure_after_r2scan": {"lattice_angstrom": [[11.745, 0.09, 0.016], [0.09, 11.894, -0.279], [0.016, -0.279, 12.274]], "sites_fractional": [["Ba", 0.2734, 0.4554, 0.0097], ["O", 0.8491, 0.9619, 0.4058], ["O", 0.6559, 0.7875, 0.905], ["Zr", 0.5253, 0.23, 0.8682], ["Ba", 0.197, 0.711, 0.76], ["Zr", 0.8814, 0.4064, 0.0428], ["Zr", 0.3406, 0.4523, 0.2943], ["Zr", 0.4617, 0.5165, 0.7576], ["O", 0.588, 0.9082, 0.7184], ["O", 0.7756, 0.5254, 0.9662], ["O", 0.2886, 0.0451, 0.0509], ["Zr", 0.4916, 0.7318, 0.9486], ["O", 0.7929, 0.7929, 0.5574], ["O", 0.3475, 0.1141, 0.334], ["O", 0.2696, 0.8055, 0.5713], ["Zr", 0.7655, 0.4547, 0.8117], ["Zr", 0.1906, 0.7217, 0.423], ["O", 0.0516, 0.4126, 0.0681], ["Ba", 0.492, 0.7133, 0.2905], ["Zr", 0.6716, 0.97, 0.3269], ["O", 0.2776, 0.4897, 0.7156], ["O", 0.2875, 0.9193, 0.769], ["O", 0.973, 0.3866, 0.3255], ["O", 0.6684, 0.123, 0.9145], ["Zr", 0.6284, 0.9579, 0.8702], ["Ba", 0.8021, 0.735, 0.7554], ["O", 0.4693, 0.348, 0.2777], ["O", 0.994, 0.1381, 0.5092], ["Zr", 0.789, 0.4804, 0.3031], ["Ba", 0.7498, 0.0178, 0.5996], ["Ba", 0.4745, 0.1312, 0.1609], ["O", 0.4326, 0.6956, 0.7389], ["Zr", 0.0197, 0.9949, 0.4138], ["O", 0.9051, 0.5467, 0.1701], ["Ba", 0.1679, 0.2246, 0.3848], ["Ba", 0.1057, 0.1803, 0.0202], ["O", 0.9961, 0.1337, 0.8411], ["Ba", 0.5422, 0.2848, 0.4622], ["O", 0.294, 0.3802, 0.4621], ["O", 0.134, 0.6174, 0.295], ["Ba", 0.8479, 0.1844, 0.2404], ["O", 0.338, 0.6003, 0.407], ["O", 0.439, 0.5632, 0.9178], ["O", 0.0618, 0.9594, 0.9806], ["O", 0.1532, 0.6073, 0.5433], ["Zr", 0.9892, 0.9503, 0.8391], ["Zr", 0.3067, 0.5193, 0.5468], ["O", 0.6609, 0.5719, 0.2631], ["O", 0.7344, 0.8029, 0.3021], ["O", 0.324, 0.7988, 0.9625], ["O", 0.8481, 0.1884, 0.6995], ["O", 0.4723, 0.4956, 0.5867], ["Zr", 0.8575, 0.7743, 0.4146], ["O", 0.8631, 0.6057, 0.4083], ["Zr", 0.2506, 0.3115, 0.7337], ["Ba", 0.9763, 0.4629, 0.5408], ["O", 0.5252, 0.762, 0.5127], ["O", 0.5522, 0.694, 0.085], ["O", 0.6459, 0.0942, 0.4386], ["O", 0.2171, 0.2934, 0.8802], ["O", 0.8144, 0.9687, 0.8351], ["O", 1.0, 0.7871, 0.8076], ["O", 0.4631, 0.0737, 0.8466], ["O", 0.6899, 0.0504, 0.1977], ["O", 0.0569, 0.9895, 0.6783], ["Zr", 0.0171, 0.1714, 0.6739], ["O", 0.2243, 0.1525, 0.6677], ["Ba", 0.6633, 0.5879, 0.543], ["Ba", 0.5711, 0.463, 0.096], ["Ba", 0.7633, 0.7147, 0.1006], ["O", 0.0339, 0.8153, 0.4137], ["Zr", 0.0566, 0.4829, 0.2286], ["O", 0.0465, 0.0525, 0.2717], ["O", 0.2821, 0.831, 0.3295], ["O", 0.5047, 0.9186, 0.9807], ["Zr", 0.3622, 0.9712, 0.4002], ["O", 0.1894, 0.0028, 0.4665], ["O", 0.769, 0.3705, 0.1658], ["Zr", 0.8256, 0.1926, 0.871], ["O", 0.8442, 0.5239, 0.6908], ["O", 0.4685, 0.2871, 0.0056], ["O", 0.4338, 0.3321, 0.7624], ["O", 0.505, 0.932, 0.3102], ["O", 0.3776, 0.5427, 0.1733], ["O", 0.6265, 0.5446, 0.7611], ["Ba", 0.1745, 0.8837, 0.1388], ["O", 0.8807, 0.2249, 0.0314], ["O", 0.8917, 0.3553, 0.8751], ["Zr", 0.2285, 0.9854, 0.6299], ["O", 0.6759, 0.3105, 0.8266], ["O", 0.2049, 0.3765, 0.2275], ["Zr", 0.3504, 0.9646, 0.9215], ["O", 0.3996, 0.986, 0.5634], ["O", 0.7262, 0.3998, 0.4272], ["Zr", 0.451, 0.8288, 0.6344], ["O", 0.0874, 0.3251, 0.6659]]}, "run_times": ["r²SCAN and HSE06 on the channel's crystal in our DFT code (8 atoms): 8 s on 16 vCPUs (Intel Xeon).", "melt, quench and vibrations of the glass with PET-MAD, 6 runs (96 atoms): 1,383 to 2,391 s each on 4 vCPUs (AMD EPYC).", "r²SCAN relaxation of the glass in our DFT code, 6 runs (96 atoms): 155 to 1,213 s each on 16 vCPUs (Intel Xeon).", "levels of the glass in our DFT code, once with HSE06 and twice with dielectric-dependent PBE0, 6 runs (96 atoms): 317 to 532 s each on 16 vCPUs (Intel Xeon).", "melt and quench of the insulator on the channel with PET-MAD, 10 runs (271 atoms): 1,001 to 1,258 s each on 16 vCPUs (Intel Xeon).", "r²SCAN relaxation of the stack in our DFT code, 10 runs (367 atoms): 200 to 498 s each on 16 vCPUs (Intel Xeon)."]}